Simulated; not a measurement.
{"material": "amorphous Al₆₈Mg₂₃B₉ oxynitride with 9% N", "family": "silicate glasses and oxynitrides", "design": {"base": "Al", "second": "B", "second_percent": 9, "third": "Mg", "third_percent": 23, "fourth": null, "fourth_percent": 0, "nitrogen": 9}, "nominal_atomic_percent": {"Al": 29.24, "B": 3.87, "Mg": 9.89, "N": 5.13, "O": 51.87}, "method": "One cell of this glass, which learned potentials quenched from the melt and DFT then relaxed. One cell's values scatter about the glass's. Springs kept the hot anions from pairing. So fast a quench leaves more disorder than a real glass has, and the composition may really crystallise or unmix. VASP then calculated the cells in r²SCAN+rVV10 at one k-point, without spin. A cell counts as relaxed if no force is over 0.15 eV/Å. A learned potential proposes how the ions follow a strain or a field, and directions in which it slides are pinned. That can leave one cell's modulus a fifth too high. The moduli are Voigt's averages, an upper bound. Neighbours are counted within 1.32 times the cation's usual distance to its three nearest anions, and their means are over the cations. The mean bond length averages each kind of bond's median. The formation energy is from the elements' crystals and molecules, whose runs had their own cutoff and k-meshes, with no correction. The electrons' responses are plain r²SCAN's. The spectrum is of independent electrons on a finer mesh, with the empty bands raised by HSE06's shift. Tauc's line is fitted where α is 30,000 to 200,000 per cm, and no gap is given where it ends well below the cells' lowest transitions. The index is at 633 nm, from ε∞ in a finite field, with that spectrum's dispersion.", "check_against_measurements": {"summary": "Against measurements on dense films and bulk glasses of oxides and oxynitrides, this method's mean error, and its root-mean-square error in a change, were: density 1% low and 5% (45 cases); Young's modulus 18% low and 21% (29 cases); index 1% high and 3% (34 cases); dielectric constant κ 3% low and 37% (76 cases); Tauc gap 13% low and 23% (31 cases, and 1 with no value). Over amorphous materials of all sorts, they were 1% high and 2% for 50 bond lengths, and 1% high and 13% for 53 coordination numbers. No formation energy or thermal conductivity was compared.", "properties": {"density": {"bar": "met", "least_change_taken_as_resolved": "12%"}, "Young's modulus": {"bar": "missed, with an error in a change of 21% (23% among films), against a bar of 11% and 64% for predicting no change", "least_change_taken_as_resolved": "26%"}, "refractive index": {"bar": "missed, with an error in a change of 4.1% among films, against a bar of 3.5% and 19% for predicting no change", "least_change_taken_as_resolved": "7%"}, "dielectric constant κ": {"bar": "missed, with an error in a change of 37% (45% among films), against a bar of 15% and 90% for predicting no change", "least_change_taken_as_resolved": "57%"}, "Tauc gap": {"bar": "missed, with an error in a change of 23%, against a bar of 9% and 39% for predicting no change", "least_change_taken_as_resolved": "26%"}, "mean bond length": {"bar": "missed, with an error in a change of 2.7% among films, against a bar of 2% and 22% for predicting no change", "least_change_taken_as_resolved": "4%"}, "mean coordination number": {"bar": "missed, with an error in a change of 13% (15% among films), against a bar of 10% and 69% for predicting no change", "least_change_taken_as_resolved": "17%"}}}, "atoms_in_the_cell": {"Al": 29, "B": 4, "Mg": 10, "N": 5, "O": 52}, "density_g_per_cm3": 2.922, "youngs_modulus_gpa": 130.382, "mean_coordination": 4.209, "mean_bond_length_angstrom": 1.824, "formation_energy_ev_per_atom": -2.93, "static_dielectric_constant": 7.609, "refractive_index": 1.681, "tauc_gap_ev": 4.917, "bulk_modulus_gpa": 108.669, "shear_modulus_gpa": 50.146, "electronic_dielectric_constant": 2.775, "hse06_gap_between_levels_at_gamma_ev": 4.984, "failures": [], "structure_from_the_learned_potential": {"cubic_cell_side_angstrom": 10.385, "positions_angstrom": {"Al": [[9.188, 5.704, 7.645], [6.369, 4.326, 7.038], [0.859, 5.676, 5.126], [7.94, 0.951, 9.863], [0.215, 1.581, 6.48], [6.907, 2.431, 4.234], [3.53, 9.647, 7.939], [9.5, 2.342, 2.258], [6.463, 5.887, 0.899], [8.076, 2.506, 7.772], [2.421, 8.423, 5.295], [5.164, 1.844, 8.834], [3.883, 4.656, 8.828], [1.42, 3.215, 4.007], [6.095, 9.975, 0.794], [4.388, 6.726, 3.458], [0.332, 0.067, 3.966], [9.337, 5.159, 2.654], [4.352, 3.644, 3.88], [8.12, 0.081, 6.178], [3.11, 9.583, 0.759], [8.477, 9.915, 1.829], [4.899, 7.536, 9.651], [1.215, 0.599, 9.339], [6.661, 5.983, 4.433], [2.081, 1.815, 1.907], [0.666, 8.268, 10.017], [8.883, 4.0, 5.103], [2.748, 3.494, 6.302]], "B": [[7.695, 7.648, 6.502], [9.282, 6.94, 1.301], [0.913, 5.693, 9.55], [3.238, 10.233, 3.517]], "Mg": [[3.073, 5.817, 1.143], [6.173, 9.311, 4.149], [5.653, 2.886, 0.975], [1.206, 3.288, 9.284], [4.857, 6.931, 6.655], [8.571, 4.133, 10.137], [0.158, 8.779, 6.992], [1.17, 7.992, 2.815], [4.9, 1.105, 5.803], [8.051, 8.102, 9.268]], "N": [[2.036, 9.623, 3.939], [9.947, 0.031, 5.71], [0.659, 1.736, 3.061], [8.766, 7.503, 7.453], [6.072, 1.161, 10.276]], "O": [[6.999, 3.838, 5.431], [9.937, 5.139, 6.182], [9.48, 7.701, 0.214], [2.225, 9.153, 6.893], [10.125, 5.071, 9.068], [8.13, 6.255, 1.545], [2.308, 4.687, 5.073], [4.387, 10.347, 4.22], [7.959, 0.616, 7.88], [7.767, 9.584, 0.098], [1.506, 1.784, 0.259], [0.144, 4.485, 3.892], [2.874, 3.209, 2.841], [4.91, 5.146, 7.461], [4.331, 3.181, 9.707], [5.651, 2.76, 3.046], [9.774, 9.399, 2.844], [5.019, 5.222, 4.303], [3.911, 7.564, 5.124], [0.173, 9.604, 9.032], [1.64, 4.939, 0.024], [6.828, 6.557, 6.163], [10.283, 6.612, 2.168], [8.534, 2.714, 3.716], [1.507, 2.394, 5.606], [1.198, 6.933, 9.062], [1.683, 8.645, 0.98], [2.792, 10.13, 9.493], [4.704, 8.864, 0.529], [3.243, 0.402, 2.098], [6.81, 9.92, 2.408], [8.803, 2.414, 9.355], [2.756, 6.809, 2.783], [6.536, 7.065, 9.94], [6.79, 4.284, 0.405], [6.07, 7.44, 3.631], [4.374, 0.762, 7.627], [7.894, 4.534, 7.937], [6.263, 2.659, 7.683], [9.522, 3.894, 1.461], [9.162, 2.643, 6.368], [4.175, 2.854, 5.467], [4.972, 5.911, 1.8], [0.964, 7.397, 5.18], [0.904, 1.71, 8.076], [6.817, 0.908, 5.166], [3.874, 6.154, 9.747], [4.662, 8.302, 8.094], [7.359, 8.85, 5.888], [2.489, 4.033, 7.92], [8.253, 5.407, 4.013], [8.772, 1.145, 1.214]]}}, "structure_relaxed_by_dft": {"cubic_cell_side_angstrom": 10.385, "positions_angstrom": {"Al": [[9.186, 5.702, 7.644], [6.365, 4.329, 7.04], [0.854, 5.679, 5.123], [7.947, 0.952, 9.864], [0.213, 1.581, 6.478], [6.905, 2.434, 4.237], [3.532, 9.648, 7.942], [9.505, 2.345, 2.255], [6.458, 5.879, 0.907], [8.079, 2.515, 7.774], [2.416, 8.423, 5.303], [5.166, 1.846, 8.836], [3.867, 4.661, 8.831], [1.423, 3.216, 4.008], [6.096, 9.983, 0.803], [4.383, 6.723, 3.468], [0.333, 0.066, 3.965], [9.336, 5.158, 2.652], [4.348, 3.646, 3.879], [8.121, 0.085, 6.182], [3.116, 9.583, 0.753], [8.486, 9.913, 1.826], [4.905, 7.538, 9.65], [1.214, 0.604, 9.335], [6.659, 5.978, 4.438], [2.083, 1.817, 1.902], [0.673, 8.264, 10.001], [8.885, 4.0, 5.1], [2.742, 3.494, 6.304]], "B": [[7.696, 7.65, 6.505], [9.287, 6.935, 1.293], [0.925, 5.691, 9.538], [3.233, 10.227, 3.524]], "Mg": [[3.074, 5.828, 1.148], [6.182, 9.306, 4.15], [5.643, 2.882, 0.974], [1.179, 3.288, 9.286], [4.853, 6.928, 6.654], [8.566, 4.138, 10.138], [0.157, 8.785, 6.976], [1.169, 8.002, 2.798], [4.899, 1.1, 5.798], [8.054, 8.107, 9.275]], "N": [[2.032, 9.621, 3.944], [9.94, 0.037, 5.7], [0.666, 1.736, 3.063], [8.764, 7.505, 7.454], [6.078, 1.161, 10.272]], "O": [[7.002, 3.838, 5.434], [9.923, 5.148, 6.174], [9.492, 7.682, 0.195], [2.224, 9.166, 6.895], [10.131, 5.065, 9.063], [8.131, 6.247, 1.538], [2.3, 4.684, 5.071], [4.391, 10.335, 4.223], [7.963, 0.618, 7.883], [7.774, 9.583, 0.107], [1.493, 1.784, 0.259], [0.139, 4.481, 3.893], [2.876, 3.206, 2.843], [4.901, 5.144, 7.463], [4.321, 3.184, 9.7], [5.65, 2.763, 3.048], [9.79, 9.393, 2.833], [5.016, 5.221, 4.316], [3.904, 7.561, 5.13], [0.174, 9.607, 9.029], [1.654, 4.94, 0.022], [6.824, 6.552, 6.167], [10.286, 6.613, 2.173], [8.533, 2.712, 3.711], [1.507, 2.391, 5.602], [1.205, 6.931, 9.04], [1.694, 8.631, 0.965], [2.793, 10.134, 9.492], [4.71, 8.86, 0.532], [3.236, 0.399, 2.093], [6.822, 9.915, 2.415], [8.808, 2.42, 9.359], [2.753, 6.819, 2.791], [6.54, 7.053, 9.939], [6.792, 4.275, 0.419], [6.065, 7.437, 3.641], [4.381, 0.761, 7.626], [7.892, 4.534, 7.938], [6.266, 2.663, 7.689], [9.53, 3.895, 1.458], [9.166, 2.652, 6.369], [4.169, 2.85, 5.467], [4.967, 5.904, 1.81], [0.954, 7.401, 5.209], [0.906, 1.713, 8.071], [6.818, 0.912, 5.17], [3.874, 6.159, 9.751], [4.662, 8.3, 8.094], [7.355, 8.855, 5.889], [2.47, 4.047, 7.919], [8.249, 5.406, 4.007], [8.788, 1.143, 1.214]]}}, "run_times": ["melt and quench on the learned potential PET-MAD-S 1.6 (with VASP's single points, to correct its pressure), 6 runs (100 to 102 atoms): 2,723 to 5,704 s each on 4 vCPUs (AMD EPYC, Intel Xeon).", "r²SCAN+rVV10 relaxation in VASP, 6 runs (100 to 102 atoms): 172 to 290 s each on 16 vCPUs (AMD EPYC, Intel Xeon).", "r²SCAN response to a field in VASP, 4 runs (100 atoms): 411 to 915 s each on 16 vCPUs (AMD EPYC, Intel Xeon).", "r²SCAN+rVV10 force constants in VASP, 4 runs (100 atoms): 327 to 554 s each on 16 vCPUs (AMD EPYC, Intel Xeon).", "r²SCAN+rVV10 elastic constants in VASP, 6 runs (100 to 102 atoms): 695 to 1,967 s each on 16 vCPUs (AMD EPYC).", "HSE06 levels in VASP, 4 runs (100 atoms): 70 to 112 s each on 16 vCPUs (AMD EPYC, Intel Xeon).", "r²SCAN optical spectrum in VASP, 4 runs (100 atoms): 416 to 534 s each on 16 vCPUs (AMD EPYC)."]}